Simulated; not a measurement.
{"formula": "CuN3", "space_group": "I4_1/amd", "property": "relaxed structure and ground state", "method": {"name": "PBE0", "program": "dft", "in_general": "The crystal is relaxed with density functional theory in a plane-wave PAW code, using PBE0, a hybrid functional with a quarter of exact exchange, with spin. DFT starts from a learned potential's guess (PET-MAD or PET-OMat) where that lies near the starting structure, and from the starting structure too where the guess goes far. A few collinear magnetic orders are tried wherever a moment survives, and the relaxation keeps the starting symmetry unless such an order lowers it. All this is at 0 K, for perfectly ordered crystals, without zero-point energy, spin–orbit coupling, a Hubbard U or long-range dispersion forces. Here r²SCAN relaxes each crystal first and searches its magnetic orders. PBE0 then relaxes it again on a coarser k-mesh, and its energy is corrected to the usual mesh by the change that r²SCAN shows between the two. In HSE06, where we tested it, that leaves an error of about 2 meV per atom in an insulator, and up to 20 in a metal. Where both functionals give a crystal no moments and a gap of over 0.15 eV, and r²SCAN shows that the coarser mesh displaces its structure, that is corrected in the same way."}, "structure": {"origin_choice": 2, "cell": {"a": 10.005, "c": 5.82}, "sites": [["Cu", "8c", 0, 0, 0], ["N", "8d", 0, 0, 0.5], ["N", "16h", 0, 0.0323, 0.691]], "relaxed_in": "PBE0", "starting_structure": "a measured one from the Crystallography Open Database", "before_relaxation": {"space_group": "I4_1/a", "origin_choice": 2, "cell": {"a": 8.653, "c": 5.594}, "sites": [["Cu", "8c", 0, 0, 0], ["N", "8d", 0, 0, 0.5], ["N", "16f", 0.077, 0.077, 0.375]]}}, "values": {"volume_Å3_per_atom": 18.2, "density_g_per_cm3": 2.41, "formation_energy_eV_per_atom": 0.621, "band_gap_eV": 4.1, "least_direct_gap_eV": 4.1, "magnetic_order": "none"}, "measured": ["The calculation began from the structure of COD 2310148 (Wilsdorf, Acta Crystallographica, 1948, doi:10.1107/S0365110X48000314)."], "notes_on_the_results": {"notes": ["Relaxed CuN₃: space group I4_1/amd, 16 atoms in the primitive cell, 18.20 Å³ per atom, 2.41 g/cm³", "The crystal began in space group I4_1/a with 16 atoms in the primitive cell, and ended within 0.03 Å of this higher symmetry.", "Neighbours: Cu has 2 N at 1.83 Å (180° apart). N1 has 2 N at 1.16 Å (180° apart). N2 has 1 N at 1.16 Å and 1 Cu at 1.83 Å (N–N–Cu 154°). The shortest Cu–Cu distance is 3.82 Å.", "The strongest bonds, judged by their lengths, form chains, and the shortest contact between those is Cu–N at 3.33 Å.", "DFT ends in this structure both from the starting structure and from a learned potential's guess.", "Formation energy: 0.621 eV per atom, from fcc Cu (space group Fm-3m) and N₂ molecules.", "Magnetism: no moments.", "r²SCAN had relaxed the crystal to 12.61 Å³ per atom.", "The first relaxation, in r²SCAN, removed the written distortion, so PBE0 began without it.", "Band gap (PBE0): 4.10 eV, direct, at Γ. On this structure r²SCAN's gap is 2.27 eV, and direct."]}, "run_times": {"this_calculation": ["The learned potential PET-MAD, first guess at the structure, which DFT may not use (16 atoms): 13 s on 4 vCPUs (Intel Xeon).", "r²SCAN single point, 4 runs (16 atoms): from 4 s (24 k-points) to 22 s (45 k-points, spin-polarised) on 4 vCPUs, summing to 49 s.", "r²SCAN relaxation, 3 runs (16 atoms): from 33 s (32 k-points, 9 steps) to 39 s (45 k-points, 11 steps) on 4 vCPUs (AMD EPYC), summing to 1.8 min.", "r²SCAN relaxation (16 atoms, 256 k-points, 2 steps): 6 s on 16 vCPUs (AMD EPYC).", "PBE0 relaxation, 2 runs (16 atoms): 42 s (24 k-points, 2 steps) and 9.1 min (45 k-points, 19 steps) on 16 vCPUs (AMD EPYC).", "r²SCAN single point with band energies, 2 runs (16 atoms, 32 k-points): 5 s (bands at 3 k-points) and 9 s (bands at 34 k-points) on 4 vCPUs (AMD EPYC).", "PBE0 single point (16 atoms, 45 k-points): 59 s on 16 vCPUs (AMD EPYC).", "Together these used 3.1 vCPU-hours."]}}